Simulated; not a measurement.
{"formula": "Li2Cu2ZrS4", "space_group": "C2/m", "property": "Bader charges", "method": {"name": "r²SCAN, with Bader's analysis of the density", "program": "our DFT code", "known_error": "In our tests on over 100 crystals, our DFT code's and VASP's mean charges of an element differed by 0.01 e in the median, and by about 0.3 e at most, in perchlorates, where our DFT code's match a calculation with all the electrons."}, "notes": ["A Bader charge is not an oxidation state: in a salt it's usually smaller, and in an alloy it also counts how the atoms share the space.", "Our own script averages the atoms' charges, and gives any maximum of the density on a bond between two like atoms of a non-metal or metalloid to those atoms.", "The remaining notes are on the crystal's structure and ground state.", "r²SCAN puts Cu's and Ag's filled d levels too high, so such a compound's gap is typically 0.6 to 1.1 eV too narrow, and can close."], "values": {"mean_charges_e": {"Li": 0.91, "Cu": 0.46, "Zr": 2.13, "S": -1.21}, "mean_basin_volumes_Å3": {"Li": 4.0, "Cu": 12.6, "Zr": 12.3, "S": 27.1}}, "structure": {"cell": {"a": 13.729, "b": 3.664, "c": 7.046, "beta": 119.86}, "sites": [["Li", "4i", 0.1546, 0, 0.5324], ["Cu", "4i", 0.3231, 0, 0.0232], ["Zr", "2a", 0, 0, 0], ["S", "4i", 0.22, 0, 0.2171], ["S", "4i", 0.4907, 0, 0.7345]], "relaxed_in": "r²SCAN", "starting_structure": "a calculated one, made by putting other elements into a structure from the Materials Project or the Crystallography Open Database and relaxing it with the learned potential PET-OMat"}, "ground_state": {"method": "r²SCAN", "program": "our DFT code", "energy_above_hull_meV_per_atom": 21, "magnetic_order": "none"}, "run_times": {"this_property": ["Our DFT code, r²SCAN single point with Bader charges (9 atoms, 240 k-points): 31 s on 4 vCPUs (Intel Xeon)."]}}